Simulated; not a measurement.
{"formula": "Rb2NaScF6", "space_group": "Fm-3m", "property": "band gap", "method": {"name": "HSE06, without phonons or spin–orbit coupling, but for the values that name the coupling", "program": "dft"}, "values": {"band_gap_eV": 9.38, "gap_type": "direct", "valence_top_at": "Γ", "conduction_bottom_at": "Γ", "least_direct_gap_eV": 9.38, "band_gap_with_spin_orbit_eV": 9.36}, "structure": {"cell": {"a": 8.571}, "sites": [["Rb", "8c", 0.25, 0.25, 0.25], ["Na", "4a", 0, 0, 0], ["Sc", "4b", 0.5, 0.5, 0.5], ["F", "24e", 0.2647, 0, 0]], "relaxed_in": "r²SCAN", "starting_structure": "a calculated one from the Materials Project"}, "ground_state": {"method": "r²SCAN", "program": "dft", "energy_above_hull_meV_per_atom": 0, "band_gap_eV": 7.82, "magnetic_order": "none"}, "notes_on_the_results": {"notes": ["The gap with spin–orbit coupling is HSE06's, less the 0.02 eV that the coupling takes from the gap in r²SCAN on this structure."], "on_the_method": {"known_error": "In our tests on 19 halides to which it gave over 6 eV, HSE06 was 2 eV narrower than the measured gap on average."}}, "run_times": {"this_property": ["HSE06 single point with band energies (10 atoms, 3×3×3 k-mesh, bands at 3 k-points): 9 s on 16 vCPUs (AMD EPYC).", "r²SCAN+SOC single point with band energies (10 atoms, 4×4×4 k-mesh, with a search for the band edges over many further k-points): 5 s on 16 vCPUs (AMD EPYC).", "Together these used 3.7 vCPU-minutes.", "Of these, the runs added for a study of the band edges with spin–orbit coupling (methods run: r²SCAN+SOC) used 80 vCPU-seconds.", "A calculation may also rest on runs that weren't added for it."]}}